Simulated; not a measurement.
{"formula": "Mo2Fe3Co", "space_group": "P6_3/mmc", "property": "magnetocrystalline anisotropy and orbital moments", "method": {"name": "r²SCAN with spin–orbit coupling, in the projected form, by second variation, summed by tetrahedra, without the spins' canting", "program": "dft", "known_error": "On 20 ferromagnetic metals in our tests, given their measured structures and orders, it had the measured easy direction for 16 and the anisotropy constant within a factor of two for 10, but another order can reverse its sign. r²SCAN has no unique form for spins that can tilt. On 60 random magnets with small cells, in the DFT code but with smearing, older PAW data and coarser k-meshes, the spin–orbit part in its multicollinear form, which we trust less, differed from the projected form's by a median of 21%, and had the other sign for 6."}, "notes": ["The anisotropy is for 0 K, and includes the dipolar energy. We haven't tested the orbital moments against measurements.", "The remaining notes are on the crystal's structure and ground state.", "r²SCAN puts the magnetic metals Cr, Fe and Co too low in energy beside many of their compounds, so one that has been made can seem unstable, most of all where that element is among its competing phases.", "r²SCAN can give a metal moments that are too large, or that the real one lacks, and can choose the wrong order."], "values": {"anisotropy_constant_MJ_per_m3": -0.72, "anisotropy_energy_meV_per_magnetic_atom": -0.086, "easy_plane_at_right_angles_to": "c", "direction_is_clear_of_the_k_point_error": true, "field_that_turns_it_out_of_the_plane_T": 1.2, "spin_magnetisation_T": 1.48, "orbital_moments_μB": {"spins along c": {"Mo": 0.003, "Fe": 0.055, "Co": 0.104}, "spins along a": {"Mo": 0.006, "Fe": 0.066, "Co": 0.09}}}, "structure": {"cell": {"a": 4.795, "c": 7.734}, "sites": [["Mo", "4f", "1/3", "2/3", 0.0592], ["Fe", "6h", 0.8308, 0.6616, 0.25], ["Co", "2a", 0, 0, 0]], "relaxed_in": "r²SCAN", "starting_structure": "a calculated one from the Alexandria database"}, "ground_state": {"method": "r²SCAN", "program": "dft", "energy_above_hull_meV_per_atom": 198, "magnetic_order": "ferromagnetic"}, "notes_on_the_results": {"notes": ["Spin–orbit coupling is added to the collinear state by second variation. In r²SCAN the spin moments within atomic spheres are Mo 0.13, Fe 2.71, Co 1.85 μB. The magnetic atoms are taken to be those of Fe and Co.", "The spins lie in the plane at right angles to c. Along c they cost 0.086 meV per magnetic atom more, so K = −0.72 MJ/m³, to within about 0.06 from the k-points and how they are summed.", "In meV per magnetic atom, the energy along a less that along c is made of −0.075 from spin–orbit coupling in second variation with smearing, +0.007 from removing the smearing and −0.018 from the dipolar fields between the atoms (without a sample's shape). Half the change in each element's spin–orbit energy is Mo −0.068, Fe +0.025, Co −0.037. That splits what two elements cause together equally between them, and would add up to the first part if second order were exact.", "Orbital moments are means over a site's atoms, projected on orthogonalised (Löwdin) atomic orbitals, in second variation, and positive where parallel to the atom's spin.", "As a magnet it has no easy axis, and so no magnetic hardness.", "The dipolar part is summed over the spin density of the run without spin–orbit coupling. It leaves out each atom's field on itself, taking an atom to be all the points that lie nearest to it. With touching spheres as the atoms, it would be −0.017 meV per magnetic atom, in place of −0.018.", "In its projected form, r²SCAN sees the spin density only along the direction that is being tested, so a tilt of the spins away from that direction has no exchange field. Symmetry lets the spins cant when they lie along some of these directions. The projected form leaves out the energy of that canting, which can exceed the whole anisotropy, and reverse its sign.", "The finest k-mesh has 2,560 points. The directions' energies are summed on it by tetrahedra, which have no smearing but converge more slowly with the k-mesh. The density, the spin and orbital moments and the elements' shares have a Gaussian smearing of 0.1 eV. The PAW data and the cutoff, of 561 eV, are the defaults of the DFT code."]}, "run_times": {"this_property": ["r²SCAN single point (12 atoms, 320 k-points, spin-polarised): 22 s on 4 vCPUs (Intel Xeon).", "NumPy and SciPy, dipolar sum over the spin density: 7 s on 4 vCPUs (Intel Xeon).", "r²SCAN single point with force-theorem magnetic anisotropy, continued from the converged state (12 atoms, 320 k-points, 2,560-point k-mesh for the non-self-consistent bands, spin-polarised): 3.6 min on 4 vCPUs (Intel Xeon).", "Together these used 17 vCPU-minutes."]}}